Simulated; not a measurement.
{"series": "Loss of OiPr from MMe2(OiPr) as a radical, in the gas", "what_changes": "the central atom, M", "about": "These values are gathered from the members' own records, and the series may have further members that aren't given here. A pair of members is compared in the methods that have both. The methods disagree on it if two put it in opposite orders, each by more than any stated margin, and it's otherwise too close to tell if one is within that margin. Signs are counted likewise. A percentage is null where the mean size is within the margin. Agreement between methods doesn't show that they're right.", "quantities": [{"quantity": "the reaction's enthalpy at 298 K, in kJ/mol", "methods_and_checks": ["Single points, in Gaussian bases, on PBE0-D3(BJ) structures, with shared vibrational and spin–orbit terms. CCSD(T) is in a triple-zeta basis, with MP2's correction to quadruple zeta. A member may never have been made. The check that follows covers only the members that are marked as within it. On 36 measured main-group bond enthalpies (nearly all to H, halogens or alkyls, and none of them to Ga or In), ωB97M-V is off by a mean of 10 kJ/mol (3.1%), and passes the marks that were set beforehand."], "members": [{"member": "BMe2(OiPr)", "ωB97M-V": 578.1, "PBE0-D3(BJ)": 551.3, "r²SCAN-D4": 539.1, "ωB97M(2)": 581.4, "CCSD(T)": 581.3}, {"member": "AlMe2(OiPr)", "ωB97M-V": 499.0, "PBE0-D3(BJ)": 465.8, "r²SCAN-D4": 466.0, "ωB97M(2)": 498.6, "CCSD(T)": 501.3}, {"member": "GaMe2(OiPr)", "ωB97M-V": 401.0, "PBE0-D3(BJ)": 385.0, "r²SCAN-D4": 383.1, "ωB97M(2)": 412.7, "CCSD(T)": 417.7}, {"member": "InMe2(OiPr)", "ωB97M-V": 338.1, "PBE0-D3(BJ)": 319.8, "r²SCAN-D4": 317.2, "ωB97M(2)": 346.4, "CCSD(T)": 348.3}, {"member": "PMe2(OiPr)", "ωB97M-V": 362.6, "PBE0-D3(BJ)": 338.9, "r²SCAN-D4": 330.3, "ωB97M(2)": 367.1, "CCSD(T)": 363.3}, {"member": "AsMe2(OiPr)", "ωB97M-V": 303.1, "PBE0-D3(BJ)": 290.1, "r²SCAN-D4": 285.1, "ωB97M(2)": 315.9, "CCSD(T)": 311.6}, {"member": "SbMe2(OiPr)", "ωB97M-V": 295.2, "PBE0-D3(BJ)": 282.4, "r²SCAN-D4": 279.7, "ωB97M(2)": 306.7, "CCSD(T)": 304.5}, {"member": "BiMe2(OiPr)", "ωB97M-V": 253.4, "PBE0-D3(BJ)": 244.2, "r²SCAN-D4": 243.0, "ωB97M(2)": 265.6, "CCSD(T)": 265.0}], "agreement": {"margin": 4.0, "all methods": {"on_each_member's_sign": {"agree": 8, "disagree": 0}, "on_each_pair's_order": {"agree": 28, "disagree": 0}}, "PBE0-D3(BJ) against ωB97M-V": {"on_each_member's_sign": {"agree": 8, "disagree": 0}, "on_each_pair's_order": {"agree": 28, "disagree": 0}, "mean_difference": -19.1, "mean_absolute_difference_as_percent_of_the_mean_size": 5.0, "mean_absolute_difference_in_changes_between_members_as_percent_of_their_mean_size": 7.5}, "r²SCAN-D4 against ωB97M-V": {"on_each_member's_sign": {"agree": 8, "disagree": 0}, "on_each_pair's_order": {"agree": 28, "disagree": 0}, "mean_difference": -23.4, "mean_absolute_difference_as_percent_of_the_mean_size": 6.2, "mean_absolute_difference_in_changes_between_members_as_percent_of_their_mean_size": 9.2}, "ωB97M(2) against ωB97M-V": {"on_each_member's_sign": {"agree": 8, "disagree": 0}, "on_each_pair's_order": {"agree": 28, "disagree": 0}, "mean_difference": 7.99, "mean_absolute_difference_as_percent_of_the_mean_size": 2.1, "mean_absolute_difference_in_changes_between_members_as_percent_of_their_mean_size": 4.5}, "CCSD(T) against ωB97M-V": {"on_each_member's_sign": {"agree": 8, "disagree": 0}, "on_each_pair's_order": {"agree": 28, "disagree": 0}, "mean_difference": 7.81, "mean_absolute_difference_as_percent_of_the_mean_size": 2.1, "mean_absolute_difference_in_changes_between_members_as_percent_of_their_mean_size": 5.0}}}, {"quantity": "the length of the bond that breaks, in Å", "methods_and_checks": ["Relaxed in PBE0-D3(BJ), in the DFT code. On 33 measured gas-phase bond lengths, PBE0-D3(BJ) is off by a mean of 0.009 Å (0.5%), and passes the marks that were set beforehand."], "members": [{"member": "BMe2(OiPr)", "PBE0-D3(BJ)": 1.358}, {"member": "AlMe2(OiPr)", "PBE0-D3(BJ)": 1.697}, {"member": "GaMe2(OiPr)", "PBE0-D3(BJ)": 1.792}, {"member": "InMe2(OiPr)", "PBE0-D3(BJ)": 2.009}, {"member": "PMe2(OiPr)", "PBE0-D3(BJ)": 1.653}, {"member": "AsMe2(OiPr)", "PBE0-D3(BJ)": 1.805}, {"member": "SbMe2(OiPr)", "PBE0-D3(BJ)": 1.979}, {"member": "BiMe2(OiPr)", "PBE0-D3(BJ)": 2.085}]}]}